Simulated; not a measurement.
{"formula": "Mg6VH16", "space_group": "Fm-3m", "property": "electric field gradients and quadrupole couplings", "method": {"name": "r²SCAN", "program": "dft", "known_error": "In our tests on 74 crystals, none a known magnet or with a U, 83 quadrupole couplings lay typically 10% from the measured ones, but small ones can be far off, and in four salts with nearly degenerate d orbitals Fe's Mössbauer splittings were mostly 1.6 to 3 times too large."}, "notes": ["The gradients are for atoms at rest. Vzz is the tensor's principal value of largest size. A coupling is the size of eQVzz/h, for the isotope's tabulated quadrupole moment Q (Stone, IAEA, INDC(NDS)-0833, 2021). A site's number counts its element's sites in the structure's order.", "The gradients are those of the magnetic state, whose order, uneven filling of the orbitals or slight distortion can give a site a gradient or an asymmetry that the structure's symmetry forbids. Where it makes a site's atoms differ, the largest is given. An NQR line leaves out the hyperfine field of that order, which would split it.", "Our tests had no ²H.", "The remaining notes are on the crystal's structure and ground state.", "r²SCAN can give a metal moments that are too large, or that the real one lacks, and can choose the wrong order."], "caution": "Some of these results are doubtful; see the notes after them.", "structure": {"cell": {"a": 9.347}, "sites": [["Mg", "24d", 0, 0.25, 0.25], ["V", "4a", 0, 0, 0], ["H", "32f", 0.1099, 0.1099, 0.1099], ["H", "32f", 0.3565, 0.3565, 0.3565]], "relaxed_in": "r²SCAN", "starting_structure": "a calculated one from the Materials Project"}, "values": {"sites": {"Mg": {"Vzz_1e21_V_per_m2": 1.3, "asymmetry": 0.22, "Vzz_axis": "along ⟨110⟩", "isotope": "25Mg", "quadrupole_coupling_size_MHz": 6.24, "highest_NQR_line_MHz": 1.85}, "V": {"Vzz_1e21_V_per_m2": 0.07, "asymmetry": 0.0, "isotope": "51V", "quadrupole_coupling_size_MHz": 0.086, "highest_NQR_line_MHz": 0.018}, "H1": {"Vzz_1e21_V_per_m2": 0.53, "asymmetry": 0.0, "isotope": "2H", "quadrupole_coupling_size_MHz": 0.037, "highest_NQR_line_MHz": 0.028}, "H2": {"Vzz_1e21_V_per_m2": -0.5, "asymmetry": 0.01, "isotope": "2H", "quadrupole_coupling_size_MHz": 0.034, "highest_NQR_line_MHz": 0.026}}}, "ground_state": {"method": "r²SCAN", "program": "dft", "energy_above_hull_meV_per_atom": 88, "magnetic_order": "antiferromagnetic"}, "notes_on_the_results": {"notes": ["At V, H1 and H2, a coarser mesh of k-points may change the gradient by up to a quarter, or by 0.04 × 10²¹ V/m² where it is small.", "The remaining notes are on the crystal's structure and ground state.", "The ground state's Fermi level lies about 0.7 eV above a gap of about 0.4 eV, with 2 electrons between them for every 46 atoms, and about 1.9 eV below a gap of about 0.6 eV, with 6 holes between them for every 46 atoms."]}, "run_times": {"this_property": ["r²SCAN single point with electric field gradients, 2 runs (46 atoms, spin-polarised): 15 s (150 k-points) and 27 s (256 k-points) on 16 vCPUs (AMD EPYC)."]}}